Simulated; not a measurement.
{"formula": "DyErSe2Br2", "space_group": "Pmm2", "property": "effective masses", "method": {"name": "r²SCAN+rVV10 without spin–orbit coupling or phonons, as the bare bands' conductivity masses, averaged over each edge's carriers at 300 K", "program": "Our DFT code and BoltzTraP2 26.3.1", "known_error": "We have no test with 4f electrons in the core, and in our tests against HSE06 with spin–orbit coupling, r²SCAN's mean masses were 8% off for the electrons of 12 semiconductors and 13% off for the holes of nine, which were mostly too light."}, "notes": ["The layers lie in the ab plane.", "A carrier's mass is the harmonic mean over directions.", "The distance to the next band is the least at one k-point, among the states within 0.1 eV of the edge.", "Real 4f levels, which are left out, can lie within the gap, and then take the place of a band edge.", "Values are capped at 50 mₑ. A heavier mass is only rough, and the interpolation's noise can make it far too light.", "The remaining notes are on the crystal's structure and ground state.", "Dy and Er are calculated as trivalent, with their 4f electrons held in the core, so those moments and levels are left out. Their PAW files are pslibrary's, regenerated with an added f projector that was set by agreement with VASP.", "The gap in r²SCAN+rVV10 is usually too narrow, but the 4f levels that are left out, above all Pr's and Tb's, can really lie inside a wide gap, and make the real one narrower still."], "values": {"electron_mass_mₑ": 0.94, "electron_masses_by_direction_mₑ": {"along a": 0.69, "along c": 1.0, "along b": 1.3}, "electron_mass_within_layers_mₑ": 0.91, "electron_density_of_states_mass_mₑ": 1.3, "effective_density_of_conduction_states_at_300_K_per_cm3": 3.9e+19, "conduction_bottom_at": "Γ", "distance_to_the_next_conduction_band_eV": 0.06, "hole_mass_mₑ": 0.77, "hole_masses_by_direction_mₑ": {"along a": 0.42, "along b": 0.67, "along c": "over 50"}, "hole_mass_within_layers_mₑ": 0.51, "hole_density_of_states_mass_mₑ": 1.7, "effective_density_of_valence_states_at_300_K_per_cm3": 5.7e+19, "valence_top_at": "Γ", "distance_to_the_next_valence_band_eV": 0.02}, "structure": {"cell": {"a": 4.07, "b": 5.59, "c": 7.925}, "sites": [["Dy", "1a", 0, 0, 0], ["Er", "1d", 0.5, 0.5, 0.2877], ["Se", "1b", 0, 0.5, 0.0394], ["Se", "1c", 0.5, 0, 0.2523], ["Br", "1b", 0, 0.5, 0.5264], ["Br", "1c", 0.5, 0, 0.7576]], "relaxed_in": "r²SCAN+rVV10", "starting_structure": "a calculated one from the Open Quantum Materials Database"}, "ground_state": {"method": "r²SCAN+rVV10", "program": "our DFT code", "energy_above_hull_meV_per_atom": 1, "magnetic_order_without_4f_moments": "none"}, "notes_on_the_results": {"notes": ["Holes, whose edge lies at Γ: 0.42 mₑ along a, 0.67 along b and 140 along c, with a harmonic mean of 0.77. Within the layers the mass runs from 0.42 mₑ along a to 0.67 along b, with a harmonic mean of 0.51. Their density-of-states mass, with all bands and valleys, is 1.74 mₑ. At the edge's own wavevector, the next band lies 0.07 eV lower. Among the states within 0.1 eV of the edge, that vertical distance falls to about 0.02 eV."]}, "run_times": {"this_property": ["Our DFT code, r²SCAN+rVV10 single point with band energies, 2 runs (6 atoms, 48 k-points): 9 s (bands at 1 k-point) and 17 s (bands at 64 k-points) on 4 vCPUs (Intel Xeon).", "Our DFT code, r²SCAN+rVV10 single point with band energies, 5 runs (6 atoms, 48 k-points): from 13 s (bands at 320 k-points) to 16 s (bands at 254 k-points) on 16 vCPUs (Intel Xeon), summing to 72 s.", "BoltzTraP2, band interpolation and Boltzmann transport (6 atoms, 5 bands, 815 irreducible k-points): 22 s on 4 vCPUs (AMD EPYC).", "Together these used 22 vCPU-minutes."]}}